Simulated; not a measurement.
{"formula": "Sr2NiCuN", "space_group": "P4/mmm", "property": "electric field gradients and quadrupole couplings", "method": {"name": "r²SCAN", "program": "our DFT code", "known_error": "In our tests on 74 crystals, none a known magnet or with a U, 83 quadrupole couplings lay typically 10% from the measured ones, but small ones can be far off, and in four salts with nearly degenerate d orbitals Fe's Mössbauer splittings were mostly 1.6 to 3 times too large."}, "notes": ["The gradients are for atoms at rest. Vzz is the tensor's principal value of largest size. A coupling is the size of eQVzz/h, for the isotope's tabulated quadrupole moment Q (Stone, IAEA, INDC(NDS)-0833, 2021).", "The gradient at Ni is less sure than the known error says. In our repeats of gradients over 0.3 × 10²¹ V/m² that passed our other checks, our DFT code's and VASP's sizes differed by over a quarter at 17 of 48 sites of Ni and 12 of 44 of Ir, against 4% of all others.", "The gradients are those of the magnetic state, whose order, uneven filling of the orbitals or slight distortion can give a site a gradient or an asymmetry that the structure's symmetry forbids. Where it makes a site's atoms differ, the largest is given. An NQR line leaves out the hyperfine field of that order, which would split it."], "caution": "Some of these results are doubtful; see the notes after them.", "structure": {"cell": {"a": 5.332, "c": 3.577}, "sites": [["Sr", "2e", 0, 0.5, 0.5], ["Ni", "1a", 0, 0, 0], ["Cu", "1c", 0.5, 0.5, 0], ["N", "1b", 0, 0, 0.5]], "relaxed_in": "r²SCAN", "starting_structure": "a calculated one from the Alexandria database"}, "values": {"sites": {"Sr": {"Vzz_1e21_V_per_m2": -13.8, "asymmetry": 0.24, "isotope": "87Sr", "quadrupole_coupling_size_MHz": 102, "highest_NQR_line_MHz": 16.9}, "Ni": {"Vzz_1e21_V_per_m2": -2.28, "asymmetry": 0.0, "isotope": "61Ni", "quadrupole_coupling_size_MHz": 8.92, "highest_NQR_line_MHz": 4.46}, "Cu": {"Vzz_1e21_V_per_m2": -1.7, "asymmetry": 0.0, "Vzz_axis": "along c (towards a neighbouring Cu)", "isotope": "63Cu", "quadrupole_coupling_size_MHz": 9.02, "highest_NQR_line_MHz": 4.51}, "N": {"Vzz_1e21_V_per_m2": -1.37, "asymmetry": 0.0, "isotope": "14N", "quadrupole_coupling_size_MHz": 0.678, "highest_NQR_line_MHz": 0.509}}}, "ground_state": {"method": "r²SCAN", "program": "our DFT code", "energy_above_hull_meV_per_atom": 83, "magnetic_order": "ferromagnetic", "kind_of_order_is_decided_in_this_method": false}, "notes_on_the_results": {"notes": ["By Löwdin's projections, Cu's d orbitals hold 9.81 electrons, and dxy + dx²−y² − (dxz + dyz)/2 − dz² is +0.01, with z along the axis of Vzz. These counts move charge from anions to cations, so they compare only between sites with like neighbours, and to about 0.03 electron. A positive imbalance makes Vzz more positive, but uneven p orbitals, which aren't counted, often outweigh it.", "At Sr, Ni and N, a coarser mesh of k-points may change the gradient by up to a quarter, or by 0.04 × 10²¹ V/m² where it is small.", "The remaining notes are on the crystal's structure and ground state.", "The magnetic order is undecided, since the lowest states are too close to rank with confidence. DFT often gives a metal weak moments that the real one lacks, so this one's may not be real."]}, "run_times": {"this_property": ["Our DFT code, r²SCAN single point with electric field gradients (5 atoms, 3,872 k-points, spin-polarised): 54 s on 16 vCPUs (AMD EPYC).", "Our DFT code, r²SCAN single point with electric field gradients (5 atoms, 1,782 k-points, spin-polarised): 90 s on 4 vCPUs (Intel Xeon).", "Our DFT code, r²SCAN single point (5 atoms, 896 k-points, spin-polarised): 67 s on 4 vCPUs (Intel Xeon).", "Together these used 25 vCPU-minutes."]}}